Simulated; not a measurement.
{"formula": "YAgSnS3", "space_group": "Pnma", "property": "electric field gradients and quadrupole couplings", "method": {"name": "r²SCAN", "program": "dft", "known_error": "In our tests on 74 crystals, 83 quadrupole couplings of various elements lay typically 10% from the measured ones, and within 25% four times in five, though small ones can be far off."}, "notes": ["The gradients are for atoms at rest. Vzz is the tensor's principal value of largest size. A coupling is the size of eQVzz/h, for the isotope's tabulated quadrupole moment Q (Stone, IAEA, INDC(NDS)-0833, 2021). A site's number counts its element's sites in the structure's order.", "Spin–orbit coupling is left out, which can move the gradients at and beside Sn. In our tests it moved some heavy elements' by next to nothing, and Bi's in Bi₂Se₃ by over half.", "The remaining notes are on the crystal's structure and ground state.", "r²SCAN puts Cu's and Ag's filled d levels too high, so such a compound's gap is typically 0.6 to 1.1 eV too narrow, and can close."], "caution": "Some of these results are doubtful; see the notes after them.", "values": {"sites": {"Ag": {"Vzz_1e21_V_per_m2": -16.7, "asymmetry": 0.19}, "Y": {"Vzz_1e21_V_per_m2": 7.57, "asymmetry": 0.75}, "Sn": {"Vzz_1e21_V_per_m2": -14.8, "asymmetry": 0.36}, "S1": {"Vzz_1e21_V_per_m2": 6.47, "asymmetry": 0.97, "isotope": "33S", "quadrupole_coupling_size_MHz": 10.8, "highest_NQR_line_MHz": 6.22}, "S2": {"Vzz_1e21_V_per_m2": -7.77, "asymmetry": 0.74, "Vzz_axis": "at 86° to its shortest bond (to Sn)", "isotope": "33S", "quadrupole_coupling_size_MHz": 13.0, "highest_NQR_line_MHz": 7.09}, "S3": {"Vzz_1e21_V_per_m2": 4.83, "asymmetry": 0.03, "Vzz_axis": "towards a neighbouring Ag", "isotope": "33S", "quadrupole_coupling_size_MHz": 8.1, "highest_NQR_line_MHz": 4.05}}}, "structure": {"cell": {"a": 11.89, "b": 3.917, "c": 12.426}, "sites": [["Ag", "4c", 0.1962, 0.25, 0.1043], ["Y", "4c", 0.4881, 0.25, 0.8498], ["Sn", "4c", 0.3314, 0.25, 0.4135], ["S", "4c", 0.0153, 0.25, 0.1938], ["S", "4c", 0.252, 0.25, 0.7967], ["S", "4c", 0.3926, 0.25, 0.05]], "relaxed_in": "r²SCAN", "starting_structure": "a calculated one from the Open Quantum Materials Database"}, "ground_state": {"method": "r²SCAN", "program": "dft", "energy_above_hull_meV_per_atom": 49, "magnetic_order": "none"}, "notes_on_the_results": {"notes": ["By Löwdin's projections, S1's p orbital along the axis of Vzz holds 1.48 electrons, and the two across it 1.66 each on average; S2's p orbital along the axis of Vzz holds 1.73 electrons, and the two across it 1.49 each on average; S3's p orbital along the axis of Vzz holds 1.57 electrons, and the two across it 1.64 each on average. These counts move charge from anions to cations, so they compare only between sites with like neighbours, and to about 0.03 electron. In our tests such counts followed large changes of a gradient, but not always those of about 10%.", "Where the asymmetry is near 1, Vzz's sign and axis say little."]}, "run_times": {"this_property": ["r²SCAN single point with electric field gradients (24 atoms, 84 k-points): 14 s on 16 vCPUs (AMD EPYC).", "r²SCAN single point (24 atoms, 84 k-points): 21 s on 16 vCPUs (AMD EPYC).", "Together these used 9.3 vCPU-minutes."]}}